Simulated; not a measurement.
{"material": "Hf3Cu4Si4", "space_group": "Immm (71)", "method": "Plane-wave PAW DFT in our DFT code, on a perfect, fully ordered crystal, which may really be disordered, or stable only at another pressure or temperature. The main method, r²SCAN, relaxed it at 0 K within its space group, and searched its primitive cell for a lower electronic or magnetic state. Its Fermi surface is in r²SCAN, PBEsol, LAK (the meta-GGA of Lebeda, Aschebrock and Kümmel), HSE06 and r²SCAN with spin–orbit coupling, all from that structure and any moments, with no further search. Spin–orbit coupling is left out unless it's named. The interpolated bands were cut into sheets at a row of energies, for a thermal mean at 295 K, and Chambers's formula was summed over the electrons' semiclassical orbits on them, without magnetic breakdown. Except in any section on phonons, the scattering isn't calculated. Every state is assumed to have either the same mean free path λ or the same relaxation time, whose size then cancels from the weak-field Hall coefficient. In r²SCAN with spin–orbit coupling the sheets are the program's coarser ones, since the run with the usual ones failed. The Hall tensors for assumed scattering in r²SCAN with spin–orbit coupling, at 295 K, and any bands' parts of them, come instead from further runs, in which our own code summed the weak-field limit of Chambers's formula over the sheets' triangles, with no orbits. Those sheets were cut at the usual accuracy, though in r²SCAN with spin–orbit coupling without the program's optional refinement.", "definitions": "The Hall tensor R is that of E = (R B) × J, and is negative for electrons. Its mean is a third of its trace. The Hall density is 1/|eR|, from that mean, and counts the carriers only for a single round pocket. ρλ is the resistivity times an equal path, and its mean is that of the mean conductivity. The Hall mobility is the size of the mean R over the mean resistivity, so in an anisotropic metal it mixes directions. It's left out where the anisotropy is extreme, or puts it above the mobility for every choice of axes. The ballistic conductance is per area of the named plane. x lies along a, y in the plane of a and b, and z at right angles to both.", "tests": "Our tests, as shares of a Hall tensor's largest component (or of 0.5e-10 m³/C, if that is more), for assumed scattering: in the main method, finer meshes and sheets moved about 4,000 metals' tensors at 0 K by a median 0.3%, about one in 100 by over 10%, and the worst by 56%. Our own sum over the triangles stands in for the orbits where the usual sheets failed, where ρλ differs over tenfold between directions, or where the tensors at 0 and 295 K lie very far apart. In PBEsol, VASP with BoltzTraP2 repeated 131 cells of up to 8 atoms within a median 2.5% for equal paths and 5% for equal times, though a tenth were over about 20% off, and the worst 73%. The finer settings moved the mean transverse magnetoresistance at 100 T nm by a median 0.3% of itself and up to 20%, where it's over 0.001%. HSE06's k-mesh is twice as coarse as the others', and neither it nor the phonons' meshes were tested.", "lab_check": "Our Hall coefficients missed their lab check, which was fixed beforehand for equal paths. In 15 nonmagnetic compounds at room temperature, two of them silicides and none an aluminide, the main method's differed from the measured ones by a median 59%, with one sign wrong, and 5 of 14 elements' signs were wrong too. For equal times the compounds' differed by 57%, with no sign wrong. With the phonons' own scattering they differed by 39%, with no sign wrong, in the 14 that gave a value. Most of the measurements are of films or were read off figures, and three doubtful ones were left out. Other studies of three of our worst misses, which we looked for only afterwards, differ from those used by up to tenfold and lie nearer to ours, so these figures may overstate our errors up to twofold.", "series": ["Crystals in Immm with 4 Cu, 2+2 Si and 1+2 X in the primitive cell: Hall coefficients"], "doubts": ["Some of these results are doubtful; see the notes after them."], "with_the_phonons'_scattering": "Its phonons weren't calculated, so its stability is unchecked too.", "Hall_coefficient_at_295_K_for_assumed_scattering_1e-10_m3_C": {"r²SCAN": {"equal_mean_free_paths": {"field along a": -0.946, "field along b": 2.72, "field along c": 5.52, "mean": 2.43}, "equal_relaxation_times": {"field along a": 0.03, "field along b": 3.53, "field along c": 7.27, "mean": 3.61}}, "PBEsol": {"equal_mean_free_paths": {"field along a": -1.14, "field along b": 2.7, "field along c": 5.86, "mean": 2.47}, "equal_relaxation_times": {"field along a": -0.237, "field along b": 3.48, "field along c": 7.44, "mean": 3.56}}, "LAK": {"equal_mean_free_paths": {"field along a": -0.995, "field along b": 2.79, "field along c": 5.49, "mean": 2.43}, "equal_relaxation_times": {"field along a": 0.189, "field along b": 3.52, "field along c": 7.23, "mean": 3.65}}, "HSE06": {"equal_mean_free_paths": {"field along a": -1.06, "field along b": 2.4, "field along c": 6.0, "mean": 2.44}, "equal_relaxation_times": {"field along a": 0.21, "field along b": 3.37, "field along c": 7.78, "mean": 3.79}}, "r²SCAN with spin–orbit coupling": {"equal_mean_free_paths": {"field along a": -1.29, "field along b": 3.04, "field along c": 6.09, "mean": 2.61}, "equal_relaxation_times": {"field along a": -0.886, "field along b": 2.77, "field along c": 7.86, "mean": 3.25}}}, "its_mean_for_equal_paths": {"sign": "All 5 methods with a value have it positive, though they share that assumption.", "range_across_methods_1e-10_m3_C": 0.18, "as_percent_of_their_mean_size": 7.3}, "from_that_mean": {"r²SCAN": {"sign": "as of holes", "Hall_density_1e22_per_cm3": 2.57, "Hall_density_per_atom": 0.372, "Hall_mobility_for_each_nm_of_path_cm2_V_s": 1.39}, "PBEsol": {"sign": "as of holes", "Hall_density_1e22_per_cm3": 2.53, "Hall_density_per_atom": 0.366, "Hall_mobility_for_each_nm_of_path_cm2_V_s": 1.42}, "LAK": {"sign": "as of holes", "Hall_density_1e22_per_cm3": 2.57, "Hall_density_per_atom": 0.373, "Hall_mobility_for_each_nm_of_path_cm2_V_s": 1.38}, "HSE06": {"sign": "as of holes", "Hall_density_1e22_per_cm3": 2.55, "Hall_density_per_atom": 0.37, "Hall_mobility_for_each_nm_of_path_cm2_V_s": 1.33}, "r²SCAN with spin–orbit coupling": {"sign": "as of holes", "Hall_density_1e22_per_cm3": 2.39, "Hall_density_per_atom": 0.347, "Hall_mobility_for_each_nm_of_path_cm2_V_s": 1.45}}, "by_band_in_r²SCAN_for_equal_paths": {"about": "The bands near the Fermi level, upwards in energy, but for those with next to no part. Two that a screw axis sticks together on a face of the zone count as one.", "bands": [{"percent_of_the_conductivity": 11.9, "part_of_the_mean_Hall_coefficient_1e-10_m3_C": 1.11}, {"percent_of_the_conductivity": 41.4, "part_of_the_mean_Hall_coefficient_1e-10_m3_C": 3.72}, {"percent_of_the_conductivity": 46.6, "part_of_the_mean_Hall_coefficient_1e-10_m3_C": -2.14}, {"percent_of_the_conductivity": 0.1, "part_of_the_mean_Hall_coefficient_1e-10_m3_C": -0.247}]}, "magnetoresistance": {"about": "The rise of the resistivity in a field, in % and to no finer than 0.001, for equal paths. It depends only on the field times the path. A mean is over fields and currents along x, y and z. These values have no lab check.", "transverse_mean": {"r²SCAN": {"100 T nm": 1.6, "1000 T nm": 46.0}, "PBEsol": {"100 T nm": 1.7, "1000 T nm": 47.0}, "LAK": {"100 T nm": 1.6, "1000 T nm": 47.0}, "HSE06": {"100 T nm": 1.6, "1000 T nm": 47.0}, "r²SCAN with spin–orbit coupling": {"100 T nm": 1.3, "1000 T nm": 45.0}}, "longitudinal_mean": {"r²SCAN": {"100 T nm": 0.91, "1000 T nm": 20.0}, "PBEsol": {"100 T nm": 0.92, "1000 T nm": 19.0}, "LAK": {"100 T nm": 0.92, "1000 T nm": 20.0}, "HSE06": {"100 T nm": 0.92, "1000 T nm": 19.0}, "r²SCAN with spin–orbit coupling": {"100 T nm": 0.66, "1000 T nm": 17.0}}, "in_r²SCAN_at_100_T_nm": {"field along x": {"current along x": 1.3, "current along y": 1.2, "current along z": 2.4}, "field along y": {"current along x": 1.3, "current along y": 0.66, "current along z": 1.8}, "field along z": {"current along x": 1.9, "current along y": 1.1, "current along z": 0.75}}}, "Fermi_surface": {"r²SCAN": {"rho_lambda_1e-16_ohm_m2": {"along a": 22.1, "along b": 13.2, "along c": 19.8, "mean": 17.5}, "mean_speed_1e5_m_s": 4.83, "ballistic_conductance_1e15_S_m2": {"(001)": 0.399, "(100)": 0.376, "(010)": 0.511, "(110)": 0.415, "(101)": 0.373, "(011)": 0.489, "(111)": 0.413}}, "PBEsol": {"rho_lambda_1e-16_ohm_m2": {"along a": 22.5, "along b": 13.1, "along c": 19.4, "mean": 17.4}, "mean_speed_1e5_m_s": 4.49, "ballistic_conductance_1e15_S_m2": {"(001)": 0.405, "(100)": 0.372, "(010)": 0.515, "(110)": 0.413, "(101)": 0.37, "(011)": 0.492, "(111)": 0.411}}, "LAK": {"rho_lambda_1e-16_ohm_m2": {"along a": 22.3, "along b": 13.3, "along c": 19.8, "mean": 17.6}, "mean_speed_1e5_m_s": 4.97, "ballistic_conductance_1e15_S_m2": {"(001)": 0.395, "(100)": 0.371, "(010)": 0.506, "(110)": 0.412, "(101)": 0.369, "(011)": 0.485, "(111)": 0.41}}, "HSE06": {"rho_lambda_1e-16_ohm_m2": {"along a": 23.3, "along b": 14.4, "along c": 19.6, "mean": 18.3}, "mean_speed_1e5_m_s": 5.77, "ballistic_conductance_1e15_S_m2": {"(001)": 0.394, "(100)": 0.354, "(010)": 0.475, "(110)": 0.393, "(101)": 0.354, "(011)": 0.459, "(111)": 0.391}}, "r²SCAN with spin–orbit coupling": {"rho_lambda_1e-16_ohm_m2": {"along a": 22.8, "along b": 13.4, "along c": 20.6, "mean": 18.0}, "mean_speed_1e5_m_s": 4.65, "ballistic_conductance_1e15_S_m2": {"(001)": 0.386, "(100)": 0.365, "(010)": 0.501, "(110)": 0.406, "(101)": 0.361, "(011)": 0.479, "(111)": 0.403}}}, "at_0_K": {"Hall_coefficient_1e-10_m3_C": {"r²SCAN": {"equal_mean_free_paths": {"field along a": -0.62, "field along b": 4.09, "field along c": 5.57, "mean": 3.01}, "equal_relaxation_times": {"field along a": 0.422, "field along b": 4.75, "field along c": 7.22, "mean": 4.13}}}, "largest_change_of_a_component_with_finer_meshes_and_sheets_in_r²SCAN": {"equal_mean_free_paths": {"1e-10_m3_C": 0.007, "percent_of_the_largest_component": 0.1}, "equal_relaxation_times": {"1e-10_m3_C": 0.011, "percent_of_the_largest_component": 0.1}}}, "copper_calculated_likewise": {"Hall_coefficient_at_295_K_1e-10_m3_C": {"with_the_phonons'_scattering": {"r²SCAN": -0.399, "PBEsol": -0.389, "RPBE": -0.477}, "equal_mean_free_paths": {"r²SCAN": -0.357, "PBEsol": -0.358, "LAK": -0.35, "HSE06": -0.375}, "equal_relaxation_times": {"r²SCAN": -0.452, "PBEsol": -0.453, "LAK": -0.444, "HSE06": -0.472}}, "transverse_magnetoresistance_at_100_T_nm_percent": {"r²SCAN": 0.027, "PBEsol": 0.027, "LAK": 0.027, "HSE06": 0.028}}, "structure_in_r²SCAN": {"conventional_cell": {"lengths_A": [3.8938, 6.3335, 12.9376], "angles_deg": [90.0, 90.0, 90.0]}, "primitive_vectors_A": [[-1.9469, 3.1668, 6.4688], [1.9469, -3.1668, 6.4688], [1.9469, 3.1668, -6.4688]], "fractional_sites": [["Hf", 0.0, 0.0, 0.0], ["Hf", 0.3759, 0.8759, 0.5], ["Hf", 0.6241, 0.1241, 0.5], ["Cu", 0.6368, 0.3297, 0.307], ["Cu", 0.0227, 0.3297, 0.693], ["Cu", 0.9773, 0.6703, 0.307], ["Cu", 0.3632, 0.6703, 0.693], ["Si", 0.6919, 0.5, 0.1919], ["Si", 0.3081, 0.5, 0.8081], ["Si", 0.2155, 0.2155, 0.0], ["Si", 0.7845, 0.7845, 0.0]]}, "notes_on_the_results": {"doubts": ["In HSE06 the program warned of a possible lower state, with a gap or unpaired spins, though true metals can get that warning too. None was searched for."]}, "run_times": ["relaxation of the crystal in our DFT code, with no result as it ran out of memory: 749 s on 32 vCPUs (AMD EPYC).", "r²SCAN relaxation of the crystal, with a search for lower electronic states, in our DFT code (11 atoms): 141 s on one H100.", "r²SCAN Fermi sheets at 295 K, with their orbits in a magnetic field, in our DFT code (11 atoms): 1,653 s on 16 vCPUs (Intel Xeon).", "r²SCAN Fermi sheets at 0 K, with their orbits in a magnetic field, in our DFT code, 2 runs (11 atoms): 71 to 793 s each on 16 vCPUs (AMD EPYC, Intel Xeon).", "PBEsol Fermi sheets at 295 K, with their orbits in a magnetic field, in our DFT code (11 atoms): 623 s on 16 vCPUs (AMD EPYC).", "LAK Fermi sheets at 295 K, with their orbits in a magnetic field, in our DFT code (11 atoms): 650 s on 16 vCPUs (AMD EPYC 9755).", "HSE06 Fermi sheets at 295 K, with their orbits in a magnetic field, in our DFT code (11 atoms): 1,278 s on 16 vCPUs (AMD EPYC 9755).", "r²SCAN with spin–orbit coupling Fermi sheets at 295 K, with their orbits in a magnetic field, in our DFT code, in which at least one calculation stopped for want of memory: 561 s on 16 vCPUs (Intel Xeon).", "r²SCAN with spin–orbit coupling Fermi sheets at 295 K, with their orbits in a magnetic field, in our DFT code (11 atoms): 501 s on 16 vCPUs (Intel Xeon).", "r²SCAN with spin–orbit coupling Fermi sheets at 295 K, for the sum over their triangles, in our DFT code (11 atoms): 465 s on 16 vCPUs (Intel Xeon)."]}